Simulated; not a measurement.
{"formula": "EuCo2Ga3", "space_group": "Cmcm", "property": "electric field gradients and quadrupole couplings", "method": {"name": "r²SCAN", "program": "dft", "known_error": "In our tests on 74 crystals, none a known magnet or with a U, 83 quadrupole couplings lay typically 10% from the measured ones, but small ones can be far off, and in four salts with nearly degenerate d orbitals Fe's Mössbauer splittings were mostly 1.6 to 3 times too large."}, "notes": ["The gradients are for atoms at rest. Vzz is the tensor's principal value of largest size. A coupling is the size of eQVzz/h, for the isotope's tabulated quadrupole moment Q (Stone, IAEA, INDC(NDS)-0833, 2021). A site's number counts its element's sites in the structure's order.", "Spin–orbit coupling is left out, which can move the gradients at and beside Eu. In our tests it moved some heavy elements' by next to nothing, and Bi's in Bi₂Se₃ by over half.", "We haven't compared a gradient at Eu with measurement, so the known error doesn't cover it.", "The gradients are those of the magnetic state, whose order, uneven filling of the orbitals or slight distortion can give a site a gradient or an asymmetry that the structure's symmetry forbids. Where it makes a site's atoms differ, the largest is given. An NQR line leaves out the hyperfine field of that order, which would split it.", "The remaining notes are on the crystal's structure and ground state.", "r²SCAN puts Eu's filled 4f levels too high, which narrows the gap of a compound of divalent Eu or closes it, and its volume can be 5% too small. r²SCAN puts the magnetic metals Cr, Fe and Co too low in energy beside many of their compounds, so one that has been made can seem unstable, most of all where that element is among its competing phases.", "r²SCAN can give a metal moments that are too large, or that the real one lacks, and can choose the wrong order."], "caution": "Some of these results are doubtful; see the notes after them.", "values": {"sites": {"Eu": {"Vzz_1e21_V_per_m2": -11.7, "asymmetry": 0.02, "isotope": "151Eu", "quadrupole_coupling_size_MHz": 255, "highest_NQR_line_MHz": 76.4}, "Co": {"Vzz_1e21_V_per_m2": 1.22, "asymmetry": 0.63, "isotope": "59Co", "quadrupole_coupling_size_MHz": 12.4, "highest_NQR_line_MHz": 2.55}, "Ga1": {"Vzz_1e21_V_per_m2": -7.23, "asymmetry": 0.18, "Vzz_axis": "along a", "isotope": "69Ga", "quadrupole_coupling_size_MHz": 29.9, "highest_NQR_line_MHz": 15.0}, "Ga2": {"Vzz_1e21_V_per_m2": -9.44, "asymmetry": 0.34, "Vzz_axis": "at 35° to its shortest bond (to Co)", "isotope": "69Ga", "quadrupole_coupling_size_MHz": 39.0, "highest_NQR_line_MHz": 19.9}}}, "structure": {"cell": {"a": 10.044, "b": 8.05, "c": 4.954}, "sites": [["Eu", "4c", 0, 0.1606, 0.25], ["Co", "8e", 0.2913, 0, 0], ["Ga", "4c", 0, 0.5614, 0.25], ["Ga", "8g", 0.1934, 0.7739, 0.25]], "relaxed_in": "r²SCAN", "starting_structure": "a measured one from the Crystallography Open Database"}, "ground_state": {"method": "r²SCAN", "program": "dft", "energy_above_hull_meV_per_atom": 3, "magnetic_order": "antiferromagnetic"}, "notes_on_the_results": {"notes": ["By Löwdin's projections, Ga1's p orbital along the axis of Vzz holds 0.89 electrons, and the two across it 0.75 each on average; Ga2's p orbital along the axis of Vzz holds 0.93 electrons, and the two across it 0.73 each on average. These counts move charge from anions to cations, so they compare only between sites with like neighbours, and to about 0.03 electron. In our tests such counts followed large changes of a gradient, but not always those of about 10%.", "At Eu and Co, a coarser mesh of k-points may change the gradient by up to a quarter, or by 0.04 × 10²¹ V/m² where it is small."]}, "run_times": {"this_property": ["r²SCAN single point with electric field gradients, 2 runs (24 atoms, spin-polarised): 7.2 min (480 k-points) and 7.3 min (240 k-points) on 16 vCPUs (AMD EPYC).", "r²SCAN single point (24 atoms, 216 k-points, spin-polarised): 6.6 min on 16 vCPUs (AMD EPYC).", "Together these used 5.6 vCPU-hours."]}}